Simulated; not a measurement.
{"material": "amorphous Mg₀.₇Ta₀.₃O₁.₄₅ on GaN", "family": "amorphous insulators on GaN and silicon carbide", "design": {"channel": "GaN", "host": "Mg", "guest": "Ta", "share": 0.3, "nitrogen": 0}, "what": "one cell of amorphous Mg₀.₇Ta₀.₃O₁.₄₅", "formula": "Mg33Ta14O68", "method": "Quenched from the melt with the learned potential PET-MAD, which also gave the vibrations, and relaxed with its cell in r²SCAN (our DFT code). The gap with vibrations is from one snapshot, so its difference from the gap at rest is noisy. A gap is at Γ. It passes over one filled level for every 20 anions, and up to as many empty ones that are spread over fewer than ten atoms. The optical permittivity is from r²SCAN in VASP.", "check_against_measurements": {"summary": "Barriers for holes were compared with 18 photoemission values from three groups, mostly of simple oxides on GaN. A change of insulator within one group's values was 0.63 eV off, against 1.03 eV for predicting no change, but among the metal oxides alone it was hardly better than predicting no change. Barriers for electrons failed the same check (1.6 eV off, no better than no change), and oxynitrides, the interface's own dipole and the other properties are unchecked.", "properties": {"barrier for holes": {"bar": "missed, with an error in a change of 0.63 eV, where 0.5 was allowed and predicting no change gives 1.03", "least_change_taken_as_resolved": "0.65 eV"}}, "failed": {"barrier for electrons": "an error in a change of 1.63 eV, against a bar of 0.50 and 1.60 for predicting no change"}}, "known_limit": "Against 12 measured cases on GaN and SiC, ten of this method's conduction edges were within about 0.8 eV, as often high as low. MgO's was about 3 eV too low, and that of an oxide of Al and Ti 1.5 eV too high. So a change in the barrier for electrons between insulators was no better than predicting none.", "caveats": ["By our own rule, a cell is partly crystallised if its cations' strongest Bragg peak is over half a perfect crystal's. Glassy ones have 0.15 to 0.4 of it, and some lie between.", "The hybrid's gaps of these glasses can miss those of real films by about 2 eV either way. Silica's is 9.9 eV against a measured 8.9 (Afanas'ev and Stesmans, 2000), and MgO's barriers on GaN are 2.3 eV for holes and 0.1 for electrons, against a measured 1.2 and 2.8 (Supardan and colleagues, 2019)."], "quench_ps": 14.7, "partly_crystallised": false, "density_g_cm3": 5.066, "optical_permittivity_zz": 3.222, "gap_ev": {"r2scan": 4.424, "hse06": 5.467, "dielectric_dependent_pbe0": 6.786, "dielectric_dependent_pbe0_with_vibrations": 6.268}, "cations": {"Mg": {"anions_around": 4.848, "median_bond_angstrom": 2.041}, "Ta": {"anions_around": 5.5, "median_bond_angstrom": 1.948}}, "largest_force_left_ev_angstrom": 0.041, "structure_from_learned_potential": {"lattice_angstrom": [[11.308, 0.0, 0.0], [0.0, 11.308, 0.0], [0.0, 0.0, 11.308]], "sites_fractional": [["O", 0.3249, 0.7795, 0.913], ["O", 0.1555, 0.9263, 0.0191], ["O", 0.9126, 0.9244, 0.0437], ["O", 0.7523, 0.5141, 0.6012], ["Mg", 0.2476, 0.5765, 0.3801], ["O", 0.2969, 0.4281, 0.4721], ["O", 0.8124, 0.4223, 0.1391], ["Mg", 0.6347, 0.8785, 0.4596], ["Mg", 0.8012, 0.4329, 0.7502], ["Mg", 0.0728, 0.4599, 0.7035], ["O", 0.9436, 0.1214, 0.248], ["Mg", 0.4197, 0.7976, 0.5889], ["Mg", 0.9282, 0.9359, 0.5956], ["O", 0.6637, 0.2629, 0.4694], ["Mg", 0.2767, 0.2521, 0.4727], ["O", 0.9189, 0.754, 0.6395], ["Mg", 0.9717, 0.1767, 0.4125], ["Ta", 0.7189, 0.6408, 0.2773], ["Mg", 0.2177, 0.3138, 0.86], ["Mg", 0.0088, 0.9334, 0.896], ["O", 0.396, 0.581, 0.2744], ["O", 0.0983, 0.9214, 0.5388], ["O", 0.2769, 0.1217, 0.1628], ["O", 0.9286, 0.5502, 0.8011], ["Mg", 0.076, 0.5941, 0.9109], ["Mg", 0.7405, 0.1197, 0.5438], ["O", 0.585, 0.2497, 0.8833], ["O", 0.7461, 0.9292, 0.5904], ["O", 0.3419, 0.6799, 0.4855], ["O", 0.26, 0.0459, 0.824], ["O", 0.7, 0.9458, 0.1513], ["Mg", 0.2521, 0.7883, 0.095], ["O", 0.0741, 0.7006, 0.4264], ["Ta", 0.3733, 0.9989, 0.3167], ["Ta", 0.8635, 0.2676, 0.1804], ["O", 0.2005, 0.5707, 0.7755], ["Ta", 0.5199, 0.3926, 0.9], ["Mg", 0.9855, 0.7744, 0.0825], ["O", 0.8311, 0.8894, 0.8164], ["O", 0.2989, 0.8785, 0.6763], ["O", 0.6611, 0.5895, 0.1243], ["O", 0.4965, 0.3209, 0.2904], ["O", 0.0152, 0.7568, 0.8891], ["O", 0.1075, 0.7867, 0.2148], ["Mg", 0.9949, 0.6351, 0.2751], ["Ta", 0.7503, 0.8904, 0.0052], ["O", 0.0134, 0.5906, 0.0824], ["O", 0.6449, 0.4973, 0.3402], ["O", 0.4166, 0.1414, 0.4124], ["O", 0.7015, 0.694, 0.7697], ["Ta", 0.2486, 0.0586, 0.9981], ["Ta", 0.1903, 0.0018, 0.6676], ["Mg", 0.5208, 0.94, 0.1016], ["Ta", 0.3361, 0.625, 0.8672], ["O", 0.0947, 0.2976, 0.7479], ["Ta", 0.1316, 0.4538, 0.115], ["O", 0.623, 0.7632, 0.3259], ["O", 0.5882, 0.7276, 0.555], ["O", 0.8945, 0.3267, 0.357], ["O", 0.4712, 0.5744, 0.9608], ["Mg", 0.4407, 0.7358, 0.3398], ["Mg", 0.6353, 0.4062, 0.1858], ["O", 0.3668, 0.3962, 0.8376], ["Mg", 0.6262, 0.6595, 0.9479], ["O", 0.15, 0.1914, 0.9693], ["O", 0.6933, 0.0221, 0.915], ["O", 0.1293, 0.2401, 0.3833], ["O", 0.8536, 0.7102, 0.1953], ["O", 0.4375, 0.6379, 0.7293], ["O", 0.2405, 0.1314, 0.5906], ["O", 0.0156, 0.4748, 0.5488], ["Ta", 0.6105, 0.5949, 0.6477], ["O", 0.8636, 0.2112, 0.0224], ["Mg", 0.0564, 0.3976, 0.4027], ["Mg", 0.3466, 0.5422, 0.5978], ["Mg", 0.9752, 0.1899, 0.6934], ["Mg", 0.3952, 0.5203, 0.1157], ["O", 0.6808, 0.0407, 0.3902], ["O", 0.8008, 0.7142, 0.9679], ["Mg", 0.1208, 0.1738, 0.2245], ["Ta", 0.6809, 0.9608, 0.7435], ["O", 0.3842, 0.861, 0.2037], ["Mg", 0.47, 0.462, 0.394], ["O", 0.9291, 0.9053, 0.3692], ["Mg", 0.8167, 0.9965, 0.2664], ["O", 0.8623, 0.2811, 0.7951], ["O", 0.4097, 0.012, 0.987], ["O", 0.5071, 0.3767, 0.0688], ["Mg", 0.9423, 0.6254, 0.5251], ["Ta", 0.5826, 0.1831, 0.3485], ["O", 0.4497, 0.9007, 0.4296], ["Mg", 0.7436, 0.1872, 0.8814], ["O", 0.2077, 0.9791, 0.3386], ["O", 0.5924, 0.8214, 0.9884], ["Ta", 0.872, 0.7153, 0.7939], ["O", 0.639, 0.4839, 0.8173], ["O", 0.5282, 0.9073, 0.7243], ["O", 0.8494, 0.5898, 0.3824], ["O", 0.0385, 0.3191, 0.1539], ["Mg", 0.9936, 0.2814, 0.9196], ["O", 0.0326, 0.0192, 0.7448], ["O", 0.2799, 0.3825, 0.1321], ["O", 0.5125, 0.4878, 0.5676], ["Mg", 0.7725, 0.4244, 0.4427], ["Mg", 0.4004, 0.2541, 0.1599], ["Mg", 0.8382, 0.5767, 0.069], ["O", 0.0987, 0.4227, 0.9483], ["O", 0.2442, 0.5988, 0.0307], ["O", 0.9101, 0.1151, 0.5541], ["Ta", 0.084, 0.8587, 0.3756], ["O", 0.7014, 0.2271, 0.2237], ["O", 0.1166, 0.5107, 0.2807], ["O", 0.6878, 0.1187, 0.7088], ["O", 0.4967, 0.0767, 0.2181], ["Mg", 0.3929, 0.921, 0.8306]]}, "structure_after_r2scan": {"lattice_angstrom": [[11.37, -0.221, -0.147], [-0.221, 11.414, -0.059], [-0.147, -0.059, 11.178]], "sites_fractional": [["O", 0.3239, 0.7894, 0.9254], ["O", 0.1538, 0.9334, 0.0187], ["O", 0.9127, 0.9196, 0.0556], ["O", 0.7399, 0.5105, 0.6035], ["Mg", 0.2392, 0.5848, 0.3825], ["O", 0.2224, 0.4569, 0.5145], ["O", 0.8093, 0.4185, 0.1289], ["Mg", 0.6446, 0.8744, 0.4566], ["Mg", 0.8592, 0.4263, 0.7087], ["Mg", 0.1199, 0.4576, 0.6553], ["O", 0.9496, 0.1302, 0.2417], ["Mg", 0.429, 0.8, 0.5995], ["Mg", 0.9354, 0.9349, 0.5969], ["O", 0.6814, 0.269, 0.4747], ["Mg", 0.2248, 0.2671, 0.5351], ["O", 0.918, 0.752, 0.6422], ["Mg", 0.9697, 0.1775, 0.41], ["Ta", 0.7226, 0.6379, 0.2699], ["Mg", 0.2062, 0.3055, 0.8445], ["Mg", 0.0053, 0.936, 0.9012], ["O", 0.3964, 0.5721, 0.2873], ["O", 0.1002, 0.9073, 0.542], ["O", 0.2642, 0.1449, 0.1495], ["O", 0.9008, 0.557, 0.8215], ["Mg", 0.0649, 0.5883, 0.8958], ["Mg", 0.7509, 0.1224, 0.5465], ["O", 0.6025, 0.2717, 0.8795], ["O", 0.7554, 0.9228, 0.5915], ["O", 0.3369, 0.6914, 0.4851], ["O", 0.2758, 0.0573, 0.8195], ["O", 0.7082, 0.9498, 0.154], ["Mg", 0.2539, 0.8051, 0.1011], ["O", 0.0764, 0.6907, 0.4259], ["Ta", 0.3884, 0.9923, 0.3396], ["Ta", 0.854, 0.2682, 0.181], ["O", 0.1972, 0.5763, 0.7711], ["Ta", 0.5129, 0.3956, 0.9001], ["Mg", 0.9844, 0.7665, 0.0755], ["O", 0.8344, 0.8949, 0.8256], ["O", 0.3008, 0.8695, 0.6863], ["O", 0.6593, 0.5827, 0.1163], ["O", 0.4924, 0.3166, 0.3023], ["O", 0.0109, 0.7584, 0.8917], ["O", 0.1119, 0.7778, 0.2117], ["Mg", 0.9941, 0.6303, 0.2689], ["Ta", 0.7429, 0.8899, 0.0045], ["O", 0.0068, 0.5845, 0.0717], ["O", 0.6515, 0.4933, 0.3352], ["O", 0.4394, 0.1279, 0.4329], ["O", 0.6933, 0.7121, 0.7629], ["Ta", 0.2455, 0.0666, 0.9946], ["Ta", 0.1994, 0.9919, 0.6701], ["Mg", 0.5189, 0.9391, 0.1127], ["Ta", 0.3289, 0.6388, 0.8714], ["O", 0.1343, 0.292, 0.6862], ["Ta", 0.129, 0.4612, 0.1043], ["O", 0.6304, 0.7567, 0.3216], ["O", 0.5862, 0.7179, 0.5524], ["O", 0.8967, 0.3286, 0.3518], ["O", 0.4549, 0.5744, 0.9643], ["Mg", 0.4464, 0.7317, 0.3478], ["Mg", 0.6341, 0.3996, 0.1818], ["O", 0.3648, 0.3698, 0.8328], ["Mg", 0.6154, 0.6585, 0.9442], ["O", 0.1301, 0.179, 0.9408], ["O", 0.6883, 0.0191, 0.9131], ["O", 0.1245, 0.2517, 0.392], ["O", 0.8566, 0.7055, 0.1902], ["O", 0.4299, 0.6509, 0.7351], ["O", 0.2526, 0.1052, 0.5735], ["O", 0.971, 0.4652, 0.57], ["Ta", 0.6064, 0.5891, 0.6515], ["O", 0.8474, 0.1998, 0.0247], ["Mg", 0.0533, 0.4068, 0.4111], ["Mg", 0.3402, 0.5635, 0.6003], ["Mg", 0.9961, 0.182, 0.6993], ["Mg", 0.3919, 0.5219, 0.1208], ["O", 0.6703, 0.0447, 0.4048], ["O", 0.7914, 0.7191, 0.9682], ["Mg", 0.1209, 0.1991, 0.2248], ["Ta", 0.6858, 0.9561, 0.7406], ["O", 0.3913, 0.8537, 0.2158], ["Mg", 0.4895, 0.4651, 0.3913], ["O", 0.9474, 0.9029, 0.3547], ["Mg", 0.8707, 0.978, 0.2174], ["O", 0.8898, 0.2775, 0.7941], ["O", 0.4017, 0.0102, 0.0002], ["O", 0.4971, 0.378, 0.071], ["Mg", 0.9416, 0.6296, 0.5252], ["Ta", 0.5879, 0.1825, 0.3595], ["O", 0.4661, 0.8918, 0.4435], ["Mg", 0.7472, 0.1902, 0.8714], ["O", 0.2212, 0.9683, 0.3422], ["O", 0.5862, 0.8191, 0.9956], ["Ta", 0.8627, 0.7179, 0.7955], ["O", 0.6118, 0.5105, 0.8209], ["O", 0.5295, 0.9082, 0.7253], ["O", 0.8531, 0.5868, 0.379], ["O", 0.0306, 0.3216, 0.1331], ["Mg", 0.9862, 0.2764, 0.9502], ["O", 0.0427, 0.012, 0.7444], ["O", 0.2717, 0.3896, 0.1362], ["O", 0.491, 0.4898, 0.5676], ["Mg", 0.7795, 0.426, 0.4421], ["Mg", 0.3912, 0.2666, 0.168], ["Mg", 0.8316, 0.5685, 0.0491], ["O", 0.0982, 0.4167, 0.9325], ["O", 0.2356, 0.5974, 0.0276], ["O", 0.92, 0.112, 0.5552], ["Ta", 0.096, 0.8509, 0.3767], ["O", 0.6941, 0.2322, 0.2241], ["O", 0.1114, 0.5078, 0.2754], ["O", 0.6981, 0.114, 0.709], ["O", 0.4925, 0.0715, 0.2279], ["Mg", 0.3995, 0.9279, 0.8383]]}, "run_times": ["r²SCAN and HSE06 on the channel's crystal in our DFT code (4 atoms): 11 s on 16 vCPUs (Intel Xeon).", "melt, quench and vibrations of the glass with PET-MAD, 6 runs (115 atoms): 2,219 to 2,625 s each on 4 vCPUs (AMD EPYC).", "r²SCAN relaxation of the glass in our DFT code, 6 runs (115 atoms): 159 to 523 s each on 16 vCPUs (AMD EPYC).", "levels of the glass in our DFT code, once with HSE06 and twice with dielectric-dependent PBE0, 6 runs (115 atoms): 299 to 588 s each on 16 vCPUs (AMD EPYC).", "melt and quench of the insulator on the channel with PET-MAD, 10 runs (292 atoms): 970 to 1,974 s each on 16 vCPUs (AMD EPYC, Intel Xeon).", "r²SCAN relaxation of the stack in our DFT code, 10 runs (382 atoms): 326 to 544 s each on 16 vCPUs (AMD EPYC)."]}